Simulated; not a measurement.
{"material": "I-42m Zr₃GeO₈(001) on Fm-3m NbN(100)", "what": "A dielectric film's permittivity, and the inverse capacitance of its ideal interface, calculated in r²SCAN+rVV10", "check_against_measurements": "The interface capacitance from this method failed its check against measurements, so it is only an ideal, abrupt interface's and shouldn't be taken for a real device's. On six measured capacitors it did worse than guessing, being about 60 m²/F too low for two of amorphous Al₂O₃, for which sapphire stood in, and from 7 too low to 9 too high for the others. The permittivities were far better than guessing, but also missed the bars that were set beforehand: the static one through a few crystals with soft modes, and the electronic one narrowly.", "cell": {"method": "Both lattices are from r²SCAN+rVV10 in VASP, and the electrode is strained to fit the film. This is the pair's smallest fit, whose faces needn't be those that would grow. The learned potential PET-MAD, with D3's dispersion, relaxed 32 placings and chose the endings and how the two lie. r²SCAN+rVV10 in our DFT code then relaxed the stack to 0.01 eV/Å, within any symmetry that it nearly had, and with the electrode's last 3 Å held where that potential left it. The DFT runs have no spin. It wasn't searched for unstable modes, and nothing tests whether the two would react.", "film": {"bulk_lattice_lengths_A": [5.009, 5.009, 10.454], "atoms": 120, "thickness_between_outer_atoms_A": 25.3, "plane_at_the_interface_before_relaxing": "4 O"}, "electrode": {"bulk_lattice_lengths_A": [4.404, 4.404, 4.404], "atoms": 50, "thickness_between_outer_atoms_A": 9.2, "plane_at_the_interface_before_relaxing": "5 Nb and 5 N", "strain_in_the_plane": "+1.7% and +1.7%"}, "shortest_distance_across": "2.09 Å, from the electrode's Nb to the film's O"}, "definitions": "The permittivity is along the film's normal. For a film of thickness t, 1/C per area is t/(ε ε₀) plus this one interface's inverse capacitance, and a capacitor's other interface adds its own. t counts from where the film would begin if all its atoms had the density of its middle, and each Å by which that plane is moved into the film adds 11.29/ε m²/F. A negative value only means that the film acts thinner than t. The added oxide thickness is the same quantity in Å of SiO₂. The electrode's imperfect screening is included. A small part of that, the Fermi level's rise within its bands, was worked out from its levels outside the program. Here t counts from 1.28 Å above the electrode's highest atom. Our DFT code's own output counts t from the input's dielectric_boundary, midway between the two sides, and lacks that small part, so it prints another value.", "with_relaxed_ions": {"method": "r²SCAN+rVV10, on 4×4 k-points with 0.15 eV of Gaussian smearing. A charged sheet over the film draws in 3×10¹² electrons per cm², and the values come from a straight line through the potential's change in the film. The ions relax in its field, at 0 K, with the film free along its normal and in shear but clamped in its plane. Constant forces cancel those that the first relaxation left.", "program": "Our DFT code (PAW, 500 eV)", "known_error": "The permittivity was a median of 4% from measurements at room temperature, on 39 crystals, but four of the five measured above 30 came out 18 to 110% too high. The inverse capacitance failed its check, and in trials on about 40 stacks a thicker film, a tighter relaxation or an electrode's finer k-mesh moved it by up to 0.8 m²/F, but for one that then fell into another structure.", "warnings": ["Some of these results are doubtful; see the notes after them."], "errors_from_the_lines_bend_and_any_leak_alone": {"permittivity": 0.5, "inverse_capacitance_m2_per_F": 0.3}, "static_permittivity": 15.8, "inverse_interface_capacitance_m2_per_F": -1.8, "added_oxide_thickness_A": -0.6, "notes_on_the_results": {"warnings": ["The gate stack's results may be far off because 0.2% of the carriers leaked into the film. Try fewer carriers or a smaller smearing width. If the film atoms closest to the channel are conducting, move dielectric_boundary past them.", "The gate stack's results may be inaccurate because the permittivity varies by 3.2% near the middle of the film. Use a thicker film of one material."]}}, "with_frozen_ions": {"method": "r²SCAN+rVV10, on 4×4 k-points with 0.15 eV of Gaussian smearing. A charged sheet over the film draws in 3×10¹² electrons per cm², and the values come from a straight line through the potential's change in the film. The ions are frozen.", "program": "Our DFT code (PAW, 500 eV)", "known_error": "The permittivity was 5% too high on average, against 36 measured crystals. This inverse capacitance wasn't compared with measurements. A k-mesh twice as fine moved it by up to 0.3 m²/F on ten electrodes. VASP repeated it within 0.5 on five of the six stacks that had a value in both codes.", "warnings": ["Some of these results are doubtful; see the notes after them."], "errors_from_the_lines_bend_and_any_leak_alone": {"permittivity": 0.01, "inverse_capacitance_m2_per_F": 0.1}, "electronic_permittivity": 4.56, "inverse_interface_capacitance_m2_per_F": -1.1, "added_oxide_thickness_A": -0.4, "notes_on_the_results": {"warnings": ["The gate stack's results may be far off because 1.0% of the carriers leaked into the film. Try fewer carriers or a smaller smearing width. If the film atoms closest to the channel are conducting, move dielectric_boundary past them."]}}, "bulk_crystal": {"method": "The dielectric response of the film's bulk crystal in r²SCAN+rVV10, along the film's normal, at 0 K and in a fixed cell", "program": "our DFT code", "known_error": "Against measurements, the electronic value was 5% too high on average (41 crystals). The static one was a median of 5% off (43), but up to 60% too high where a mode is soft, and over three times too high in rutile.", "pressure_at_this_lattice_GPa": -0.3, "static_permittivity": 15.7, "electronic_permittivity": 4.56}, "structure": {"about": "As relaxed above. The first 120 atoms are the film's.", "cell_in_the_plane_A": [[5.009, 5.009], [-5.009, 5.009]], "symbols": "O O Zr Ge O O O O Zr Zr O O O O Zr Ge O O O O Zr Zr O O O O Zr Ge O O O O Zr Zr O O O O Zr Ge O O O O Zr Zr O O O O Zr Ge O O O O Zr Zr O O O O Zr Ge O O O O Zr Zr O O O O Zr Ge O O O O Zr Zr O O O O Zr Ge O O O O Zr Zr O O O O Zr Ge O O O O Zr Zr O O O O Zr Ge O O O O Zr Zr O O Nb N Nb N Nb N Nb N Nb N Nb N Nb N Nb N Nb N Nb N Nb N Nb N Nb N Nb N Nb N Nb N Nb N Nb N Nb N Nb N Nb N Nb N Nb N Nb N Nb N", "positions_A": "1.36 0.98 42.15; 4.04 3.66 42.15; 2.69 2.31 41.22; 5.20 4.82 41.46; 1.29 3.76 40.49; -0.87 5.91 40.49; 3.64 3.26 39.55; 1.72 1.34 39.53; 2.58 4.73 38.66; 0.10 7.20 38.66; 1.07 3.74 37.74; -0.89 5.69 37.74; 3.66 3.28 36.95; 1.52 1.13 36.95; 0.08 -0.30 36.04; 2.59 2.21 36.03; -1.35 6.14 35.11; 1.51 3.27 35.11; 1.06 0.68 34.37; 4.10 3.72 34.37; 0.08 2.20 33.42; -2.43 4.71 33.42; -1.44 6.23 32.48; 1.60 3.18 32.48; 1.15 0.76 31.74; 4.02 3.64 31.74; 2.58 2.20 30.81; 0.08 -0.30 30.81; 1.15 3.64 29.88; -0.99 5.77 29.87; 3.57 3.18 29.15; 1.60 1.22 29.15; -2.42 4.71 28.20; 0.08 2.20 28.20; 1.06 3.72 27.25; -0.91 5.69 27.24; 3.65 3.26 26.53; 1.52 1.14 26.52; 0.08 -0.30 25.60; 2.59 2.20 25.59; -1.37 6.13 24.64; 1.52 3.27 24.65; 1.06 0.69 23.92; 4.10 3.70 23.96; 0.11 2.19 22.92; -2.45 4.73 22.97; -1.36 6.15 21.99; 1.69 3.15 22.02; 1.20 0.70 21.27; 4.19 3.61 21.31; -2.32 7.19 20.35; 0.21 -0.38 20.22; 1.19 3.73 19.40; -1.02 5.66 19.39; -1.22 8.27 18.88; 1.74 1.38 18.68; -1.82 5.75 17.38; 0.14 1.90 17.35; 1.86 3.04 16.83; -0.10 6.76 16.84; 1.36 5.99 42.15; -0.97 3.66 42.15; 2.69 7.32 41.22; 0.20 4.82 41.46; 1.29 8.77 40.49; 4.14 5.91 40.49; -1.37 3.26 39.55; 1.72 6.35 39.53; -2.43 4.73 38.66; 0.10 2.19 38.66; -3.94 3.74 37.74; -0.89 0.68 37.74; -1.35 3.28 36.95; 1.52 6.14 36.95; 0.08 4.71 36.04; 2.59 7.22 36.04; 3.66 6.14 35.11; 1.51 8.28 35.11; 1.06 5.69 34.37; -0.90 3.72 34.37; 0.08 7.21 33.42; 2.58 4.71 33.42; -1.44 1.22 32.48; -3.41 3.18 32.48; 1.15 5.77 31.74; -0.99 3.64 31.74; -2.43 2.20 30.81; 0.08 4.71 30.81; -3.86 3.64 29.88; -0.99 0.77 29.88; -1.44 3.18 29.14; 1.60 6.22 29.15; 2.58 4.70 28.20; 0.08 7.21 28.20; 1.06 8.73 27.26; 4.10 5.69 27.25; -1.35 3.27 26.50; 1.51 6.14 26.53; 0.08 4.70 25.57; -2.43 2.19 25.58; 3.65 6.14 24.66; 1.52 8.29 24.67; 1.08 5.70 23.95; -0.88 3.73 23.85; 0.08 7.22 22.99; 2.59 4.69 23.01; 3.61 6.14 22.04; -3.34 3.12 22.09; 1.16 5.73 21.36; -0.90 3.50 21.16; 2.57 7.12 20.48; 0.09 4.72 20.35; -3.51 3.67 19.41; -0.82 0.81 19.30; -1.25 3.73 17.23; 1.70 6.29 18.84; 2.59 4.54 18.04; 1.59 7.78 17.34; -3.88 4.85 16.89; 3.15 6.16 16.89; -4.19 4.96 6.27; 1.83 7.97 6.00; 1.83 7.97 8.19; -4.18 4.97 8.36; -4.01 5.00 10.54; 1.83 7.90 10.54; 1.90 8.07 12.84; -4.26 4.98 12.62; -4.04 4.79 14.77; 1.92 7.80 15.10; -1.18 3.96 6.27; -0.18 1.96 6.00; -0.17 1.96 8.19; -1.17 3.97 8.36; -1.37 4.10 10.58; -0.16 1.95 10.54; -0.22 1.96 12.92; -1.03 3.92 12.69; -1.08 3.75 14.86; 0.10 1.88 15.16; -0.18 6.97 6.27; 0.83 4.96 6.00; 0.83 4.97 8.19; -0.17 6.97 8.36; -0.10 6.88 10.58; 0.67 4.92 10.38; 1.02 4.89 12.56; -0.12 6.93 12.66; -0.15 7.04 14.74; 0.94 4.92 14.76; 2.83 5.96 6.27; 3.83 3.96 6.00; 3.83 3.97 8.19; 2.83 5.97 8.36; 2.73 5.82 10.53; -1.08 8.96 10.49; 3.76 3.94 12.75; 2.88 6.04 12.63; 3.09 5.91 14.79; 3.97 3.97 15.02; 1.82 2.96 6.27; -2.18 5.96 6.00; -2.18 5.97 8.19; 1.83 2.96 8.36; 1.83 3.13 10.56; -2.16 6.16 10.40; -2.17 5.79 12.58; 1.82 2.80 12.64; 1.99 3.08 14.74; -2.04 5.88 14.97"}, "run_times": ["structure search with the learned potential PET-MAD and D3 (170 atoms): 448 s on 16 vCPUs (AMD EPYC).", "r²SCAN+rVV10 relaxation of the stack in our DFT code (170 atoms): 1,278 s on 32 vCPUs (AMD EPYC).", "r²SCAN+rVV10 gating of the stack with frozen ions in our DFT code (170 atoms): 538 s on 32 vCPUs (AMD EPYC).", "r²SCAN+rVV10 gating of the stack with relaxed ions in our DFT code (170 atoms): 3,331 s on 60 vCPUs (Intel Xeon).", "r²SCAN+rVV10 dielectric response of the bulk crystal in our DFT code (12 atoms): 71 s on 16 vCPUs (AMD EPYC)."]}